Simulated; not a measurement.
{"formula": "EuMg2Sb2", "space_group": "P-3m1", "property": "the band gap in the modified Becke–Johnson potential, a semilocal stand-in for a hybrid", "method": {"name": "the mBJ potential, starting from the crystal as relaxed in r²SCAN+rVV10", "program": "VASP 6.6.1", "in_general": "Tran and Blaha's potential (2009) is made for gaps. It is self-consistent on the ground state's structure and magnetic order, without spin–orbit coupling. In our tests against measured gaps, it erred by 0.2 eV without bias for 29 common s–p semiconductors, where r²SCAN was 0.55 too low. mBJ averaged 0.7 too low for wide-gap insulators, 0.4 for empty d shells and 1.3 for copper(I). Open d shells can be far off. VASP gives the potential and its levels, and our own scripts find the band edges."}, "structure": {"cell": {"a": 4.684, "c": 7.655}, "sites": [["Eu", "1a", 0, 0, 0], ["Mg", "2d", "1/3", "2/3", 0.3695], ["Sb", "2d", "1/3", "2/3", 0.7487]], "relaxed_in": "r²SCAN+rVV10", "starting_structure": "a measured one from the Crystallography Open Database"}, "values": {"band_gap_in_mBJ_in_eV": null, "excess_of_the_least_direct_gap_over_the_band_gap_in_mBJ_in_eV": null}, "notes_on_the_results": {"notes": ["Band gap in mBJ, by VASP, on the structure and in the magnetic order that r²SCAN+rVV10 gave: not settled, since the electrons did not reach self-consistency."]}, "run_times": {"this_calculation": ["VASP, mBJ ground state and band-edge search, including its r²SCAN start, with its SCF unconverged (10 atoms, 72 k-points, spin-polarised): 22 min on 16 vCPUs (AMD EPYC)."]}}